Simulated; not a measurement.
{"formula": "Cs2Mg3S4", "space_group": "Ibam", "property": "Bader charges", "method": {"name": "r²SCAN+rVV10, with Bader's analysis of the density", "program": "our DFT code", "known_error": "In our tests on over 100 crystals, our DFT code's and VASP's mean charges of an element differed by 0.01 e in the median, and by about 0.3 e at most, in perchlorates, where our DFT code's match a calculation with all the electrons."}, "notes": ["A Bader charge is not an oxidation state: in a salt it's usually smaller, and in an alloy it also counts how the atoms share the space.", "Our own script averages the atoms' charges, and gives any maximum of the density on a bond between two like atoms of a non-metal or metalloid to those atoms.", "The remaining notes are on the crystal's structure and ground state.", "The gap in r²SCAN+rVV10 is typically 20 to 30% too narrow, by our tests."], "structure": {"cell": {"a": 6.059, "b": 11.521, "c": 14.206}, "sites": [["Cs", "8j", 0.2331, 0.3816, 0], ["Mg", "4a", 0, 0, 0.25], ["Mg", "8g", 0, 0.2748, 0.25], ["S", "16k", 0.2172, 0.1349, 0.1537]], "relaxed_in": "r²SCAN+rVV10", "starting_structure": "a calculated one from the Open Quantum Materials Database"}, "values": {"mean_charges_e": {"Cs": 0.81, "Mg": 1.66, "S": -1.65}, "mean_basin_volumes_Å3": {"Cs": 36.5, "Mg": 6.2, "S": 39.1}}, "ground_state": {"method": "r²SCAN+rVV10", "program": "our DFT code", "energy_above_hull_meV_per_atom": 0, "magnetic_order": "none"}, "run_times": {"this_property": ["Our DFT code, r²SCAN+rVV10 single point with Bader charges (18 atoms, 80 k-points): 15 s on 16 vCPUs (Intel Xeon)."]}}